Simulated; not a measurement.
{"formula": "MnCrTiO6", "space_group": "P4_2nm", "property": "orbital make-up of the electronic states", "method": {"name": "r²SCAN+U (U = 1.7 eV on Mn, 1 eV on Cr and 1.4 eV on Ti), with Löwdin's projections of the states", "program": "our DFT code", "known_error": "In our tests on eleven compounds of Cr to Ni, VASP's U, which acts on other orbitals than our DFT code's, gave the d states 1 to 9 points more of the valence edge, in one made the lowest empty state another band's, and moved the d states' centre up by up to 0.4 eV and the anion's p down by up to 0.6 in the five where those were compared, while another choice of orbitals often changes a share by 10 to 60% of itself."}, "notes": ["Our DFT code projects the states on free atoms' orbitals, made orthogonal by Löwdin's method, and our own script averages over energy, so counts and shares are approximate.", "A shell's centre is the mean energy of the middle 80% of its filled states, over all its element's atoms, and its marks are the means around their 10% and 90% points. Its count includes its share of the bonds, so a formally empty shell has one too.", "What a shell has below the lowest energy that is counted, as in the 2s bands of N, O and F, is left out, so its count can be short.", "Energies are from the valence-band top, and states are counted down to −12 eV. A shell may have gaps between its marks, so its centre is a mean and needn't be a level. Weight in a distant band can pull a mark far out, and the centre too.", "The U lowers the filled states of the shell that it acts on and raises the empty ones, so these figures depend on its size.", "The shares of the highest filled and the lowest empty state are means over any states that are degenerate with them. Those within 0.3 eV can differ, since a flatter band nearby can outweigh that state.", "The rest of the states lies in shells that aren't named, such as most elements' outer s, or in no orbital, as between the atoms. Most metals' empty p shells aren't projected on, so their neighbours' counts and shares take in part of that weight.", "The remaining notes are on the crystal's structure and ground state.", "In our tests on oxides, the gap in r²SCAN with a U missed measured ones by 0.5 eV on average, and was about as often too wide as too narrow.", "r²SCAN+U can choose the wrong magnetic order, or give one to a crystal that really has none."], "caution": "The crystal's structure or ground state is in some doubt; see the notes after the results.", "values": {"filled_shells": {"Mn 3d": {"electrons_per_atom": 4.7, "centre_eV": -4.63, "lower_mark_eV": -6.4, "upper_mark_eV": -2.0}, "Cr 3d": {"electrons_per_atom": 3.9, "centre_eV": -3.37, "lower_mark_eV": -5.9, "upper_mark_eV": -0.7}, "Ti 3d": {"electrons_per_atom": 1.8, "centre_eV": -4.03, "lower_mark_eV": -6.0, "upper_mark_eV": -1.7}, "O 2p": {"electrons_per_atom": 4.9, "centre_eV": -3.41, "lower_mark_eV": -5.8, "upper_mark_eV": -1.1}}, "shares_within_0.3_eV_of_the_valence_band_top_percent": {"O 2p": 58, "Cr 3d": 33, "Mn 3d": 3, "Ti 3d": 3, "the rest": 3}, "shares_within_0.3_eV_of_the_conduction_band_bottom_percent": {"Cr 3d": 53, "O 2p": 37, "Ti 3d": 4, "Mn 3d": 2, "the rest": 4}, "shares_of_the_highest_filled_state_percent": {"O 2p": 61, "Cr 3d": 32, "Mn 3d": 4, "Ti 3d": 1, "the rest": 2}, "shares_of_the_lowest_empty_state_percent": {"Cr 3d": 56, "O 2p": 32, "Ti 3d": 8, "Mn 3d": 1, "the rest": 3}, "other_spins_edge_below_the_valence_band_top_eV": 0.29, "other_spins_edge_above_the_conduction_band_bottom_eV": 1.56, "top_and_bottom_have_opposite_spins": false}, "structure": {"cell": {"a": 4.472, "c": 8.767}, "sites": [["Mn", "2a", 0, 0, 0], ["Cr", "2a", 0, 0, 0.3334], ["Ti", "2a", 0, 0, 0.6631], ["O", "4c", 0.1913, 0.1913, 0.1658], ["O", "4c", 0.1997, 0.1997, 0.8358], ["O", "4c", 0.2002, 0.2002, 0.4991]], "relaxed_in": "r²SCAN+U (U = 1.7 eV on Mn, 1 eV on Cr and 1.4 eV on Ti)", "starting_structure": "a calculated one from the Alexandria database"}, "ground_state": {"method": "r²SCAN+U", "program": "our DFT code", "energy_above_hull_meV_per_atom": 37, "magnetic_order": "ferromagnetic", "kind_of_order_is_decided_in_this_method": false}, "notes_on_the_results": {"notes": ["The remaining notes are on the crystal's structure and ground state.", "The magnetic order is undecided, since the lowest states are too close to rank with confidence.", "The gap depends on the order: in r²SCAN+U and on the same k-points, another state, with opposed spins and no net moment, has a gap that is 0.46 eV wider.", "The electrons with a U may settle in several states, and this is the lowest that a search found in this cell."]}, "run_times": {"this_property": ["Our DFT code, r²SCAN+U single point with density of states (18 atoms, 196 k-points, 1,183-point k-mesh for the density of states, spin-polarised): 67 s on 16 vCPUs (AMD EPYC)."]}}